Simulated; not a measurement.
{"material": "amorphous Al₆₄Si₃₆ oxide", "family": "silicate glasses and oxynitrides", "design": {"base": "Si", "second": "Al", "second_percent": 64, "third": null, "third_percent": 0, "fourth": null, "fourth_percent": 0, "nitrogen": 0}, "nominal_atomic_percent": {"Al": 23.88, "O": 62.69, "Si": 13.43}, "method": "One cell of this glass, which learned potentials quenched from the melt and DFT then relaxed. One cell's values scatter about the glass's. Springs kept the hot anions from pairing. So fast a quench leaves more disorder than a real glass has, and the composition may really crystallise or unmix. VASP then calculated the cells in r²SCAN+rVV10 at one k-point, without spin. A cell counts as relaxed if no force is over 0.15 eV/Å. A learned potential proposes how the ions follow a strain or a field, and directions in which it slides are pinned. That can leave one cell's modulus a fifth too high. The moduli are Voigt's averages, an upper bound. Neighbours are counted within 1.32 times the cation's usual distance to its three nearest anions, and their means are over the cations. The mean bond length averages each kind of bond's median. The formation energy is from the elements' crystals and molecules, whose runs had their own cutoff and k-meshes, with no correction. The electrons' responses are plain r²SCAN's. The spectrum is of independent electrons on a finer mesh, with the empty bands raised by HSE06's shift. Tauc's line is fitted where α is 30,000 to 200,000 per cm, and no gap is given where it ends well below the cells' lowest transitions. The index is at 633 nm, from ε∞ in a finite field, with that spectrum's dispersion.", "check_against_measurements": {"summary": "Against measurements on dense films and bulk glasses of oxides and oxynitrides, this method's mean error, and its root-mean-square error in a change, were: density 1% low and 5% (45 cases); Young's modulus 18% low and 21% (29 cases); index 1% high and 3% (34 cases); dielectric constant κ 3% low and 37% (76 cases); Tauc gap 13% low and 23% (31 cases, and 1 with no value). Over amorphous materials of all sorts, they were 1% high and 2% for 50 bond lengths, and 1% high and 13% for 53 coordination numbers. No formation energy or thermal conductivity was compared.", "properties": {"density": {"bar": "met", "least_change_taken_as_resolved": "12%"}, "Young's modulus": {"bar": "missed, with an error in a change of 21% (23% among films), against a bar of 11% and 64% for predicting no change", "least_change_taken_as_resolved": "26%"}, "refractive index": {"bar": "missed, with an error in a change of 4.1% among films, against a bar of 3.5% and 19% for predicting no change", "least_change_taken_as_resolved": "7%"}, "dielectric constant κ": {"bar": "missed, with an error in a change of 37% (45% among films), against a bar of 15% and 90% for predicting no change", "least_change_taken_as_resolved": "45%"}, "Tauc gap": {"bar": "missed, with an error in a change of 23%, against a bar of 9% and 39% for predicting no change", "least_change_taken_as_resolved": "26%"}, "mean bond length": {"bar": "missed, with an error in a change of 2.7% among films, against a bar of 2% and 22% for predicting no change", "least_change_taken_as_resolved": "4%"}, "mean coordination number": {"bar": "missed, with an error in a change of 13% (15% among films), against a bar of 10% and 69% for predicting no change", "least_change_taken_as_resolved": "17%"}}}, "atoms_in_the_cell": {"Al": 24, "O": 62, "Si": 13}, "density_g_per_cm3": 2.914, "youngs_modulus_gpa": 119.142, "mean_coordination": 4.378, "mean_bond_length_angstrom": 1.754, "formation_energy_ev_per_atom": -3.099, "static_dielectric_constant": 6.674, "refractive_index": 1.618, "tauc_gap_ev": 6.089, "bulk_modulus_gpa": 72.498, "shear_modulus_gpa": 48.586, "electronic_dielectric_constant": 2.585, "hse06_gap_between_levels_at_gamma_ev": 5.791, "failures": [], "structure_from_the_learned_potential": {"cubic_cell_side_angstrom": 10.475, "positions_angstrom": {"Al": [[6.701, 0.875, 2.125], [3.663, 9.807, 8.961], [10.153, 1.643, 5.902], [1.91, 6.009, 4.745], [4.026, 7.253, 9.647], [9.572, 1.563, 2.639], [5.596, 1.954, 4.778], [0.014, 4.232, 3.805], [2.462, 5.839, 0.897], [7.546, 8.309, 2.724], [3.715, 0.839, 2.349], [2.668, 1.735, 9.651], [6.751, 8.514, 10.287], [5.621, 6.038, 1.101], [8.962, 1.557, 8.423], [0.102, 8.322, 6.723], [2.027, 6.302, 7.743], [9.036, 6.832, 5.043], [0.444, 9.744, 4.473], [2.537, 2.749, 4.843], [1.9, 2.803, 1.999], [1.246, 7.803, 9.873], [1.962, 0.284, 6.952], [6.031, 6.97, 5.297]], "O": [[6.823, 1.047, 8.475], [2.585, 7.122, 3.488], [3.677, 7.172, 7.799], [9.606, 0.107, 9.064], [0.175, 2.973, 2.482], [8.233, 5.341, 5.716], [10.065, 8.331, 4.952], [2.451, 4.307, 1.525], [8.488, 1.164, 6.684], [1.031, 6.912, 1.086], [9.905, 0.594, 1.275], [1.127, 4.884, 7.256], [5.868, 1.079, 0.619], [2.051, 0.415, 8.703], [9.627, 3.196, 5.068], [10.287, 2.514, 7.629], [7.874, 2.303, 2.244], [5.417, 5.855, 9.71], [0.79, 7.655, 8.221], [8.492, 2.553, 9.747], [3.191, 5.385, 5.917], [3.603, 9.577, 2.425], [6.973, 2.969, 4.907], [4.244, 3.053, 5.305], [2.764, 1.579, 0.934], [10.17, 4.536, 9.339], [10.068, 0.803, 4.197], [7.312, 9.324, 7.135], [8.522, 4.493, 3.339], [5.651, 3.243, 9.58], [0.067, 5.917, 4.386], [7.777, 7.675, 9.184], [4.304, 1.061, 9.136], [0.971, 9.035, 2.708], [8.475, 4.623, 0.798], [7.575, 4.757, 8.713], [1.909, 7.435, 6.097], [6.433, 6.927, 6.991], [6.564, 7.545, 1.358], [2.769, 8.649, 9.944], [5.265, 1.368, 3.134], [5.199, 4.421, 7.36], [9.156, 7.713, 2.34], [7.365, 10.016, 2.954], [7.415, 7.448, 4.285], [2.229, 9.618, 4.661], [2.352, 6.173, 9.584], [9.035, 7.424, 6.864], [1.657, 1.762, 5.984], [2.636, 1.852, 3.343], [1.944, 3.174, 9.122], [6.189, 4.586, 1.916], [3.996, 6.682, 1.005], [5.549, 5.356, 4.832], [3.363, 9.597, 7.113], [10.38, 8.792, 0.251], [7.829, 9.771, 0.38], [4.57, 7.991, 5.298], [5.155, 8.771, 9.515], [0.396, 10.11, 6.466], [1.747, 4.181, 4.244], [5.848, 0.738, 5.968]], "Si": [[5.773, 1.635, 9.604], [3.473, 8.086, 6.435], [8.156, 3.998, 4.933], [4.593, 4.629, 5.865], [7.667, 3.983, 2.031], [0.081, 8.051, 1.753], [0.695, 3.764, 8.302], [5.961, 4.635, 8.757], [9.366, 10.135, 0.088], [7.623, 7.776, 7.606], [8.674, 4.142, 9.745], [7.042, 0.389, 6.943], [2.587, 8.727, 3.333]]}}, "structure_relaxed_by_dft": {"cubic_cell_side_angstrom": 10.453, "positions_angstrom": {"Al": [[6.686, 0.874, 2.131], [3.652, 9.792, 8.955], [10.131, 1.63, 5.893], [1.906, 5.995, 4.735], [4.018, 7.24, 9.619], [9.55, 1.553, 2.63], [5.576, 1.951, 4.773], [0.013, 4.226, 3.792], [2.456, 5.805, 0.87], [7.533, 8.295, 2.73], [3.706, 0.833, 2.338], [2.674, 1.752, 9.629], [6.734, 8.496, 10.279], [5.598, 6.029, 1.112], [8.918, 1.549, 8.407], [0.098, 8.311, 6.708], [2.035, 6.285, 7.696], [9.017, 6.818, 5.037], [0.455, 9.723, 4.456], [2.528, 2.744, 4.833], [1.889, 2.783, 1.998], [1.239, 7.775, 9.844], [1.946, 0.308, 6.967], [6.012, 6.962, 5.289]], "O": [[6.827, 1.062, 8.453], [2.591, 7.092, 3.478], [3.674, 7.184, 7.772], [9.584, 0.098, 9.03], [0.168, 2.968, 2.475], [8.21, 5.334, 5.716], [10.039, 8.32, 4.942], [2.449, 4.269, 1.483], [8.471, 1.151, 6.656], [1.03, 6.876, 1.074], [9.904, 0.592, 1.267], [1.072, 4.899, 7.215], [5.863, 1.075, 0.623], [2.038, 0.422, 8.711], [9.616, 3.189, 5.063], [10.249, 2.508, 7.618], [7.859, 2.298, 2.247], [5.412, 5.854, 9.693], [0.793, 7.638, 8.193], [8.475, 2.539, 9.749], [3.163, 5.37, 5.947], [3.609, 9.546, 2.397], [6.953, 2.962, 4.913], [4.228, 3.047, 5.302], [2.755, 1.567, 0.928], [10.174, 4.514, 9.348], [10.061, 0.802, 4.181], [7.284, 9.297, 7.135], [8.507, 4.484, 3.343], [5.646, 3.246, 9.573], [0.068, 5.909, 4.377], [7.754, 7.643, 9.182], [4.302, 1.065, 9.11], [0.976, 8.999, 2.699], [8.46, 4.625, 0.807], [7.578, 4.745, 8.692], [1.906, 7.431, 6.074], [6.409, 6.903, 6.982], [6.54, 7.536, 1.373], [2.757, 8.626, 9.921], [5.249, 1.361, 3.132], [5.201, 4.404, 7.344], [9.131, 7.684, 2.333], [7.377, 10.006, 2.96], [7.399, 7.433, 4.285], [2.243, 9.593, 4.642], [2.358, 6.149, 9.542], [9.014, 7.41, 6.857], [1.648, 1.771, 5.981], [2.622, 1.836, 3.34], [1.982, 3.184, 9.035], [6.165, 4.576, 1.922], [3.976, 6.667, 0.998], [5.507, 5.359, 4.814], [3.345, 9.603, 7.102], [10.362, 8.763, 0.248], [7.815, 9.75, 0.378], [4.57, 8.003, 5.277], [5.146, 8.763, 9.505], [0.4, 10.099, 6.448], [1.752, 4.177, 4.221], [5.817, 0.73, 5.96]], "Si": [[5.77, 1.638, 9.588], [3.461, 8.101, 6.406], [8.144, 3.986, 4.938], [4.574, 4.618, 5.863], [7.647, 3.977, 2.035], [0.08, 8.016, 1.744], [0.69, 3.762, 8.265], [5.962, 4.632, 8.742], [9.355, 10.111, 0.083], [7.602, 7.748, 7.603], [8.669, 4.129, 9.737], [7.025, 0.383, 6.921], [2.597, 8.698, 3.313]]}}, "run_times": ["melt and quench on the learned potential PET-MAD-S 1.6 (with VASP's single points, to correct its pressure), 6 runs (99 to 102 atoms): 2,758 to 7,194 s each on 4 vCPUs (AMD EPYC, Intel Xeon).", "r²SCAN+rVV10 relaxation in VASP, 6 runs (99 to 102 atoms): 201 to 359 s each on 16 vCPUs (AMD EPYC, Intel Xeon).", "r²SCAN response to a field in VASP, 4 runs (99 to 102 atoms): 758 to 1,826 s each on 16 vCPUs (AMD EPYC).", "r²SCAN+rVV10 force constants in VASP, 4 runs (99 to 102 atoms): 426 to 543 s each on 16 vCPUs (AMD EPYC).", "r²SCAN+rVV10 elastic constants in VASP, 6 runs (99 to 102 atoms): 780 to 1,011 s each on 16 vCPUs (AMD EPYC).", "HSE06 levels in VASP, 4 runs (99 to 102 atoms): 121 to 138 s each on 16 vCPUs (AMD EPYC).", "r²SCAN optical spectrum in VASP, 4 runs (99 to 102 atoms): 314 to 677 s each on 16 vCPUs (AMD EPYC, Intel Xeon)."]}